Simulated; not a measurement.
{"formula": "HgSb4S8", "space_group": "C2/c", "property": "the electronic and static permittivities, Born charges and optical vibrations at Γ", "method": {"name": "the dielectric response, starting from the crystal as relaxed in r²SCANh", "program": "our DFT code", "in_general": "Perturbation theory gives the electronic permittivity and, except in most magnets, the Born charges. Where it can't take the ground state's functional, another stands in. Harmonic vibrations give the ions' part. Against measurements, r²SCAN's electronic permittivity was typically 5% off (HSE06's 2%), at worst 31% high or 66% low, and the top frequency 3%. Across 120 crystals, r²SCAN's static permittivity was typically 4% off below 20, and 21% above. Our DFT code gives the electrons' response and force constants. A repeat uses VASP. Our own scripts take slopes where runs give only forces or Berry phases, impose symmetry and sum rules, find the modes, and apply Gonze and Lee's formulas."}, "values": {"electronic_permittivity": null, "static_permittivity": null, "refractive_index": null, "birefringence": null, "lowest_optical_vibration_at_Γ_in_cm⁻¹": null, "highest_vibration_at_Γ_without_the_longitudinal_shift_in_cm⁻¹": null, "highest_vibration_at_Γ_with_the_longitudinal_shift_in_cm⁻¹": null}, "structure": {"cell": {"a": 22.011, "b": 4.138, "c": 30.395, "beta": 103.65}, "sites": [["Hg", "4a", 0, 0, 0], ["Hg", "4e", 0, 0.5021, 0.25], ["Sb", "8f", 0.071, 0.1059, 0.8686], ["Sb", "8f", 0.0719, 0.3953, 0.1183], ["Sb", "8f", 0.2157, 0.4161, 0.043], ["Sb", "8f", 0.2163, 0.1355, 0.7918], ["S", "8f", 0.0386, 0.0178, 0.6712], ["S", "8f", 0.0375, 0.4833, 0.4217], ["S", "8f", 0.0909, -0.0053, 0.5588], ["S", "8f", 0.0897, 0.4969, 0.3095], ["S", "8f", 0.1835, 0.4569, 0.2291], ["S", "8f", 0.1842, 0.0222, 0.9792], ["S", "8f", 0.2233, 0.0271, 0.6486], ["S", "8f", 0.2231, 0.4828, 0.8986]], "relaxed_in": "r²SCANh", "starting_structure": "a measured one from the Crystallography Open Database"}, "notes_on_the_results": {"notes": ["Permittivity: no result. This cell's response would need more memory than we allow."]}, "run_times": {"this_calculation": ["Our DFT code, r²SCANh DFPT Γ-point phonons with their ground state, out of memory (52 atoms, 12 k-points): 21 min on 32 vCPUs (Intel Xeon)."]}}